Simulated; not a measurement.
{"formula": "PrBO3", "space_group": "Pnma", "property": "quasiparticle band gap", "method": {"name": "G₀W₀ from r²SCAN, without phonons or spin–orbit coupling", "program": "our DFT code", "known_error": "In our tests on five crystals with 4f electrons in the core, to which it gave 4 to 7 eV, G₀W₀ from r²SCAN lay 0.4 to 2.2 eV above the measured gap, mostly an edge of absorption, which real 4f levels can lower."}, "notes": ["The 4f electrons of Pr are held in the core, so this is the gap between the other bands, and any 4f level inside it is missed. There is no harder PAW file with that core, so every run has the usual one for Pr.", "Excitons absorb light below this gap: by some tens of meV in a covalent semiconductor, by up to several tenths of an eV in an oxide, and by 1 to 4 eV where molecular ions or separate groups, such as NO₂⁻ or VO₄³⁻, hold them.", "Our DFT code gives the quasiparticle levels, and our own scripts extrapolate them in plane waves and k-points and interpolate them onto a denser mesh of k-points.", "Coordinates of k are in the reciprocal axes of the conventional cell.", "The remaining notes are on the crystal's structure and ground state.", "Pr is calculated as trivalent, with its 4f electrons held in the core, so their moment and levels are left out. Its PAW file is pslibrary's, regenerated with an added f projector that was set by agreement with VASP.", "Pr's filled 4f level can really lie above the anions' bands, and narrow the gap greatly. Pr₂O₃'s measured optical gap is 3.9 eV (quoted by Boust et al., arXiv:2110.00400), while in our test HSE06 gave 5.3 with Pr's 4f shell frozen."], "caution": "Some of these results are doubtful; see the notes after them.", "structure": {"cell": {"a": 5.799, "b": 5.074, "c": 8.178}, "sites": [["Pr", "4c", 0.2428, 0.25, 0.0846], ["B", "4c", 0.0837, 0.25, 0.7384], ["O", "4c", 0.0992, 0.25, 0.5717], ["O", "8d", 0.0878, 0.0167, 0.8234]], "relaxed_in": "r²SCAN", "starting_structure": "a calculated one from the Materials Project"}, "values": {"band_gap_eV": 7.55, "gap_type": "direct, or nearly so", "valence_top_at": "near k = (0.3, 0, 0)", "conduction_bottom_at": "near k = (0.3, 0, 0)", "least_direct_gap_eV": 7.55, "numerical_error_eV": 0.11, "quasiparticle_weight_at_valence_top": 0.79, "quasiparticle_weight_at_conduction_bottom": 0.85, "gap_between_the_same_states_in_r²SCAN_eV": 5.21, "gap_between_the_same_states_with_bare_exchange_eV": 15.4}, "ground_state": {"method": "r²SCAN", "program": "our DFT code", "energy_above_hull_meV_per_atom": 0, "band_gap_eV": 5.2, "magnetic_order_without_4f_moments": "none"}, "notes_on_the_results": {"notes": ["Other k-points, in another valley or along a flat band, lie so near an edge in energy that whether the gap is direct is too close to tell. Taken at face value, the valence band is 0.01 eV lower at Γ than at a point near k = (0.3, 0, 0).", "On 32 k-points, with the screening and the empty bands cut off at 100 eV, G₀W₀'s gap is an unconverged 6.97 eV. Extrapolating the mesh, from 16 and 32 points, changes that by 0.00 eV. Extrapolating the basis, by runs with harder PAW files and cutoffs of up to 260 eV on a coarser mesh, and by a remainder that is fitted to higher cutoffs in small cells, changes it by +0.57 eV. An edge lies between the mesh's points, where the correction is interpolated. The numerical error is about ±0.11 eV, mostly from the basis.", "Leaving out phonons usually makes so wide a gap wider than the real one, but G₀W₀ itself can fall short here, and the two errors then partly cancel: against measured gaps with the phonons' narrowing removed, G₀W₀ from r²SCAN was 0.3 eV too narrow in MgO and 0.9 in LiF.", "The remaining notes are on the crystal's structure and ground state.", "Only estimates put some other structures of this formula higher, so one may still be lower. They rest on stored DFT results in VASP's r²SCAN, shifted by a fit to the scale of our DFT code's r²SCAN. Only the shift depends on structures that a learned potential relaxed."]}, "run_times": {"this_property": ["Our DFT code, G₀W₀@r²SCAN quasiparticle energies with their ground state, 4 runs (20 atoms): from 10 s (2 k-points, 610 bands, 100 eV screening cutoff) to 61 s (16 k-points, 610 bands, 100 eV screening cutoff) on 4 vCPUs (AMD EPYC), summing to 2.0 min.", "Our DFT code, G₀W₀@r²SCAN quasiparticle energies with their ground state, 2 runs (20 atoms): 24 s (2 k-points, 2,355 bands, 260 eV screening cutoff) and 36 s (32 k-points, 610 bands, 100 eV screening cutoff) on 16 vCPUs (AMD EPYC).", "Our DFT code, r²SCAN single point with band energies (20 atoms, 36 k-points, bands at 6 k-points): 8 s on 4 vCPUs (AMD EPYC).", "Together these used 24 vCPU-minutes."]}}